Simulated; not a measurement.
{"formula": "Ir3CuGa4", "space_group": "I4/mmm", "property": "orbital make-up of the electronic states", "method": {"name": "r²SCAN, with Löwdin's projections of the states", "program": "our DFT code", "known_error": "In our tests on 61 crystals, our DFT code and VASP agreed within 0.05 eV on a centre and 1 point on a share nine times in ten, but another choice of orbitals often changes a share by 10 to 60% of itself, and typically moves a centre by 0.1 eV, or by 0.3 for an early metal's d and 0.7 for a metal's p."}, "notes": ["Our DFT code projects the states on free atoms' orbitals, made orthogonal by Löwdin's method, and our own script averages over energy, so counts and shares are approximate.", "A shell's centre is the mean energy of the middle 80% of its filled states, over all its element's atoms, and its marks are the means around their 10% and 90% points. Its count includes its share of the bonds, so a formally empty shell has one too.", "Energies are from the Fermi level, and states are counted down to −12 eV, or −17 for Ga 4s and Ga 4p. A shell may have gaps between its marks, so its centre is a mean and needn't be a level. Weight in a distant band can pull a mark far out, and the centre too.", "Densities of states are of both spins, and are converged to about 5%, except beside narrow peaks and in dips. Those at the Fermi level are averaged over about 0.1 eV, so beside a steep edge they take in its tail.", "The rest of the states lies in shells that aren't named, such as most elements' outer s, or in no orbital, as between the atoms. Most metals' empty p shells aren't projected on, so their neighbours' counts and shares take in part of that weight.", "These states are calculated without spin–orbit coupling, which would split Ir 5d."], "structure": {"cell": {"a": 4.064, "c": 13.402}, "sites": [["Ir", "2a", 0, 0, 0], ["Ir", "4e", 0, 0, 0.2408], ["Cu", "2b", 0, 0, 0.5], ["Ga", "8g", 0, 0.5, 0.126]], "relaxed_in": "r²SCAN", "starting_structure": "a calculated one from the Alexandria database"}, "values": {"filled_shells": {"Ir 5d": {"electrons_per_atom": 8.1, "centre_eV": -3.32, "lower_mark_eV": -6.2, "upper_mark_eV": -1.3}, "Cu 3d": {"electrons_per_atom": 9.7, "centre_eV": -3.63, "lower_mark_eV": -4.9, "upper_mark_eV": -2.5}, "Ga 4s": {"electrons_per_atom": 1.0, "centre_eV": -8.28, "lower_mark_eV": -11.1, "upper_mark_eV": -3.9}, "Ga 4p": {"electrons_per_atom": 2.2, "centre_eV": -5.16, "lower_mark_eV": -9.5, "upper_mark_eV": -1.5}}, "states_at_the_fermi_level_per_eV_per_atom": 0.2, "mean_states_per_eV_per_atom_in_ranges_from_the_fermi_level": {"−1.5 to 0 eV": 0.39, "−0.3 to 0 eV": 0.21, "0 to 0.3 eV": 0.21, "0 to 1.5 eV": 0.35}, "shares_at_the_fermi_level_percent": {"Ir 5d": 47, "Ga 4p": 27, "Ga 4s": 7, "Cu 3d": 6, "the rest": 13}, "states_at_the_fermi_level_per_eV_per_atom_of_its_element": {"Ir 5d": 0.25, "Cu 3d": 0.098, "Ga 4s": 0.028, "Ga 4p": 0.11}}, "ground_state": {"method": "r²SCAN", "program": "our DFT code", "energy_above_hull_meV_per_atom": 91, "magnetic_order": "none"}, "notes_on_the_results": {"notes": ["Within 1.5 eV of the Fermi level the density of states, per eV and atom and averaged over about 0.1 eV, is highest (0.72) at the lower end of that range. Within 1.5 eV of the Fermi level it is lowest (0.16) at +0.45 eV."]}, "run_times": {"this_property": ["Our DFT code, r²SCAN single point with density of states (8 atoms, 9×9×9 k-mesh, 17×17×17 k-mesh for the density of states): 23 s on 16 vCPUs (AMD EPYC)."]}}